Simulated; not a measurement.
{"formula": "InSn5", "space_group": "Cmmm", "property": "Bader charges", "method": {"name": "r²SCAN, with Bader's analysis of the density", "program": "our DFT code", "known_error": "In our tests on over 100 crystals, our DFT code's and VASP's mean charges of an element differed by 0.01 e in the median, and by about 0.3 e at most, in perchlorates, where our DFT code's match a calculation with all the electrons."}, "notes": ["A Bader charge is not an oxidation state: in a salt it's usually smaller, and in an alloy it also counts how the atoms share the space.", "Our own script averages the atoms' charges, and gives any maximum of the density on a bond between two like atoms of a non-metal or metalloid to those atoms.", "Electrons between the atoms, as in an electride, count as an atom's unless the density has a maximum there.", "The values leave out spin–orbit coupling.", "The remaining notes are on the crystal's structure and ground state.", "r²SCAN puts grey tin, the reference for Sn, about 0.1 eV per atom too far below white tin, the metal (against the real difference in Mehl et al., arXiv:2010.07168). So a metal's formation energy can be about 0.1 eV too high for each Sn atom, as our fit to measured intermetallics also finds, with a wide scatter. That changes its energy above the hull only where elemental Sn is a competing phase."], "caution": "The crystal's structure or ground state is in some doubt; see the notes after the results.", "values": {"mean_charges_e": {"In": 0.13, "Sn": -0.03}, "mean_basin_volumes_Å3": {"In": 25.2, "Sn": 27.5}}, "structure": {"cell": {"a": 4.212, "b": 15.694, "c": 4.917}, "sites": [["In", "2a", 0, 0, 0], ["Sn", "2c", 0.5, 0, 0.5], ["Sn", "4i", 0, 0.3316, 0], ["Sn", "4j", 0, 0.1647, 0.5]], "relaxed_in": "r²SCAN", "starting_structure": "a calculated one from the Alexandria database"}, "ground_state": {"method": "r²SCAN", "program": "our DFT code", "energy_above_hull_meV_per_atom": 199, "magnetic_order": "none"}, "notes_on_the_results": {"notes": ["The remaining notes are on the crystal's structure and ground state.", "Started from a learned potential's guess instead, DFT relaxes the crystal into another form, with space group Cmmm and 28.08 Å³ per atom, which is 7 meV per atom lower, and which the energy above the hull doesn't count."]}, "run_times": {"this_property": ["Our DFT code, r²SCAN single point with Bader charges (6 atoms, 540 k-points): 19 s on 4 vCPUs (AMD EPYC)."]}}